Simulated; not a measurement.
{"formula": "LiMn(CO3)(SO4)", "space_group": "P2_1", "property": "refractive index and optical absorption", "method": {"name": "r²SCAN+U by independent particles, moved to HSE06's gap, without excitons, local fields, phonons or spin–orbit coupling", "program": "dft", "known_error": "We have no test on magnets, and in our tests on 54 other crystals with direct gaps over 1.2 eV, it missed the refractive index measured below the gap by 3% on average."}, "notes": ["In a magnet one shift for all transitions is crude, and those within an ion's own shell, which colour many such crystals, are missing.", "The onsets share the error of HSE06's gap. In our tests on 44 magnetic insulators of 3d metals, HSE06 missed the measured gap, mostly an edge of absorption, by 0.7 eV on average, and was usually too wide.", "The remaining notes are on the crystal's structure and ground state.", "In our tests on oxides, the gap in r²SCAN with a U missed measured ones by 0.5 eV on average, and was about as often too wide as too narrow.", "r²SCAN+U can choose the wrong magnetic order, or give one to a crystal that really has none."], "structure": {"cell": {"a": 4.99, "b": 6.721, "c": 8.513, "beta": 94.2}, "sites": [["Li", "2a", 0.2038, 0, 0.3166], ["Mn", "2a", 0.2306, 0.2737, 0.8436], ["C", "2a", 0.295, 0.2675, 0.5715], ["S", "2a", 0.2531, 0.777, 0.9145], ["O", "2a", 0.0592, 0.2802, 0.6317], ["O", "2a", 0.1243, 0.7878, 0.0667], ["O", "2a", 0.1586, 0.6014, 0.8247], ["O", "2a", 0.2022, 0.9559, 0.8216], ["O", "2a", 0.3295, 0.2253, 0.4352], ["O", "2a", 0.4507, 0.2551, 0.0428], ["O", "2a", 0.488, 0.2965, 0.6838]], "relaxed_in": "r²SCAN+U (U = 1.7 eV on Mn)", "starting_structure": "a calculated one from the Materials Project"}, "values": {"refractive_index_at_long_wavelengths": 1.66, "electronic_permittivity": 2.75, "refractive_index_at_589_nm": 1.7, "refractive_index_at_589_nm_by_polarisation": {"along b": 1.53, "nearly perpendicular to the bc plane": 1.67, "at 5° from c": 1.88}, "birefringence_at_long_wavelengths": 0.288, "birefringence_at_589_nm": 0.346, "abbe_number": 20, "onset_of_direct_absorption_at_1_per_μm_eV": 3.45, "onset_above_band_gap_eV": 0.03, "onset_of_direct_absorption_at_10_per_μm_eV": 4.02, "direct_absorption_at_589_nm_per_μm": 0, "efficiency_of_an_ideal_solar_cell_0.5_μm_thick_by_direct_absorption_percent": 0.9}, "ground_state": {"method": "r²SCAN+U", "program": "dft", "energy_above_hull_meV_per_atom": 63, "magnetic_order": "antiferromagnetic"}, "notes_on_the_results": {"notes": ["Every transition is moved up by 1.50 eV, which makes the least direct gap 3.43 eV, as in HSE06. That is also its band gap.", "The transition across r²SCAN+U's least direct gap is weak: its Kane energy 2|p|²/m is 0.02 eV, as a mean over polarisations. That is summed over the 2 transitions within about 0.03 eV of the lowest. The first transition at that point whose mean Kane energy is 1 eV or more lies 2.05 eV higher.", "The polarisations' onsets lie close together: their spread, from where one reaches 1 per μm to where all do, is 0.06 eV.", "Up to 10 eV, the mean ε₂, smoothed by 0.1 eV, has 7 peaks, of which the lowest in energy and the most prominent are 2.9 at 4.1 eV, 1.1 at 5.6 eV, 1.8 at 7.1 eV and 2.4 at 9.7 eV."]}, "run_times": {"this_property": ["HSE06 single point with band energies (44 atoms, 12 k-points, bands at 4 k-points, spin-polarised): 1.8 min on 32 vCPUs (Intel Xeon).", "r²SCAN+U single point with independent-particle optics (44 atoms, 72 k-points, 285 bands, k·p interpolation between the k-points, spin-polarised): 3.0 min on 16 vCPUs (AMD EPYC).", "r²SCAN+U single point with independent-particle optics (44 atoms, 72 k-points, 1 k-point for the optics, 81 empty bands, spin-polarised): 2.1 min on 16 vCPUs (AMD EPYC).", "Together these used 2.3 vCPU-hours."]}}